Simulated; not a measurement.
{"formula": "Cs2K2CdAs2", "space_group": "R-3m", "property": "spin–orbit splittings at the band edges", "method": {"name": "r²SCAN with spin–orbit coupling", "program": "dft", "known_error": "In our tests on 11 semiconductors with no atom heavier than tellurium, r²SCAN's split-off energies were typically 5% under the measured ones (in Carrier and Wei, arXiv:cond-mat/0403409), while its gaps are usually too narrow, and its spin splittings have had only one test against measurement (Sakano et al., arXiv:1205.3005)."}, "notes": ["The bands, and so the gap, were made self-consistent with spin–orbit coupling, with no atom moved.", "The crystal has an inversion, which with time reversal keeps every level twofold, so no band's spins are split.", "Coordinates of k are in the reciprocal axes of the conventional cell."], "caution": "The crystal's structure or ground state is in some doubt; see the notes after the results.", "structure": {"cell": {"a": 5.871, "c": 29.891}, "sites": [["Cs", "6c", 0, 0, 0.2054], ["K", "6c", 0, 0, 0.3847], ["Cd", "3a", 0, 0, 0], ["As", "6c", 0, 0, 0.0827]], "relaxed_in": "r²SCAN+rVV10", "starting_structure": "a calculated one, made by putting other elements into a structure from the Materials Project or the Crystallography Open Database and relaxing it with the learned potential PET-OMat"}, "values": {"r²SCAN_gap_without_the_coupling_eV": 0.93, "r²SCAN_gap_with_the_coupling_eV": 0.93, "valence_top_at": "zone-boundary point k = (0.5, 0, 0.5)", "conduction_bottom_at": "Γ", "valence_spin_splitting_meV": 0, "valence_spin_splitting_coefficient_α_eV_Å": 0, "conduction_spin_splitting_meV": 0, "conduction_spin_splitting_coefficient_α_eV_Å": 0}, "ground_state": {"method": "r²SCAN+rVV10", "program": "dft", "energy_above_hull_meV_per_atom": 9, "magnetic_order": "none"}, "notes_on_the_results": {"notes": ["Without the coupling, neither edge is a threefold level that lies clear of the other bands, so no split-off energy is given.", "The remaining notes are on the crystal's structure and ground state.", "At its size, the gap in r²SCAN+rVV10 is typically 20 to 40% too narrow, by our tests, and can be under half the real one."]}, "run_times": {"this_property": ["r²SCAN single point, 2 runs (7 atoms): 12 s (32 k-points) and 27 s (196 k-points) on 4 vCPUs (Intel Xeon).", "r²SCAN single point with band energies, 2 runs (7 atoms, 108 k-points): 17 s (bands at 8 k-points) and 25 s (bands at 51 k-points) on 4 vCPUs (Intel Xeon).", "r²SCAN+SOC single point with band energies (7 atoms, 50 k-points, with a search for the band edges over many further k-points): 13 s on 16 vCPUs (Intel Xeon).", "Together these used 8.9 vCPU-minutes."]}}